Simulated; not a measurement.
{"formula": "SrCN2", "space_group": "R-3m", "property": "an insulator's gap by self-consistent GW, the same whatever the starting functional", "method": {"name": "QSGW, starting from the crystal as relaxed in r²SCAN", "program": "VASP 6.6.1; our DFT code", "as_run": ["QSGW, by VASP on top of our DFT code's G₀W₀, on the structure that r²SCAN relaxed in our DFT code, without spin–orbit coupling or phonons. Starting from HSE06, the levels and orbitals are iterated in both G and the screening."], "by_quantity": ["band gap, least direct gap: QSGW"], "in_general": "Quasiparticle self-consistent GW iterates the levels and orbitals until they reproduce themselves, so it doesn't depend on the starting functional. Its screening lacks the attraction between electrons and holes and is too weak, so its gaps were 0.55 eV wider than measured ones on average over 154 crystals (Großmann and colleagues, 2025). Spin–orbit coupling and phonons, which both narrow gaps, are left out. Our DFT code calculates the first step and VASP the further cycles. Our own scripts extrapolate the first step in plane waves and k-points, add the cycles' change, corrected for their coarse mesh, and interpolate onto denser bands."}, "notes": ["QSGW, by VASP on top of our DFT code's G₀W₀, on the structure that r²SCAN relaxed in our DFT code, without spin–orbit coupling or phonons. Starting from HSE06, the levels and orbitals are iterated in both G and the screening."], "values": {"band_gap_by_QSGW_in_eV": 6.72, "least_direct_gap_by_QSGW_in_eV": 7.68}, "structure": {"cell": {"a": 3.973, "c": 15.095}, "sites": [["Sr", "3a", 0, 0, 0], ["C", "3b", 0, 0, 0.5], ["N", "6c", 0, 0, 0.4185]], "relaxed_in": "r²SCAN", "starting_structure": "a measured one from the Crystallography Open Database"}, "notes_on_the_results": {"notes": ["Band gap by QSGW: 6.72 eV, indirect, from the zone-boundary point k = (0, 0, 1.5) to Γ. The least direct gap is 7.68 eV, at a point near k = (0.02, 0, 0.67). Here k is in the reciprocal axes of the conventional cell.", "Between the two edge states HSE06 gives a gap of 4.38 eV, one step of GW from it gives 5.85 and QSGW gives 6.72."], "on_the_method": {"caveats": ["The numerical error is about ±0.10 eV, its largest part from the first step's extrapolations."], "uncertainty_of_the_calculation": {"band gap": "0.1 eV"}}}, "run_times": {"this_calculation": ["Our DFT code, G₀W₀@HSE06 quasiparticle energies with their ground state, 2 runs (4 atoms, 168 bands, 100 eV screening cutoff): 8 s (32 k-points) and 16 s (128 k-points) on 4 vCPUs (AMD EPYC).", "Our DFT code, G₀W₀@r²SCAN quasiparticle energies with their ground state, 4 runs (4 atoms, 2×2×2 k-mesh): from 3 s (168 bands, 100 eV screening cutoff) to 16 s (1,261 bands, 400 eV screening cutoff) on 4 vCPUs (AMD EPYC), summing to 31 s.", "Our DFT code, r²SCAN single point with band energies (4 atoms, 196 k-points, bands at 12 k-points): 4 s on 4 vCPUs (AMD EPYC)."]}}